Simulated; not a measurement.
{"formula": "La4Rh3Au", "space_group": "Pmm2", "property": "Bader charges", "method": {"name": "r²SCAN, with Bader's analysis of the density", "program": "our DFT code", "known_error": "In our tests on over 100 crystals, our DFT code's and VASP's mean charges of an element differed by 0.01 e in the median, and by about 0.3 e at most, in perchlorates, where our DFT code's match a calculation with all the electrons."}, "notes": ["Sites are numbered by element in the order of the structure's list, and are given only where an element's atoms differ by 0.05 e or more.", "A Bader charge is not an oxidation state: in a salt it's usually smaller, and in an alloy it also counts how the atoms share the space.", "Our own script averages the atoms' charges, and gives any maximum of the density on a bond between two like atoms of a non-metal or metalloid to those atoms.", "Electrons between the atoms, as in an electride, count as an atom's unless the density has a maximum there.", "The values leave out spin–orbit coupling."], "structure": {"cell": {"a": 3.997, "b": 4.561, "c": 10.78}, "sites": [["La", "1a", 0, 0, 0], ["La", "1b", 0, 0.5, 0.2957], ["La", "1c", 0.5, 0, 0.5027], ["La", "1d", 0.5, 0.5, 0.7686], ["Rh", "1a", 0, 0, 0.7444], ["Rh", "1b", 0, 0.5, 0.5523], ["Rh", "1c", 0.5, 0, 0.2388], ["Au", "1d", 0.5, 0.5, 0.066]], "relaxed_in": "r²SCAN", "starting_structure": "a calculated one from the Alexandria database"}, "values": {"mean_charges_e": {"La": 1.33, "Rh": -1.34, "Au": -1.31}, "charges_of_unlike_sites_e": {"La1": 1.4, "La2": 1.3, "La3": 1.29, "La4": 1.34, "Rh1": -1.37, "Rh2": -1.39, "Rh3": -1.26}, "mean_basin_volumes_Å3": {"La": 22.4, "Rh": 26.1, "Au": 28.5}}, "ground_state": {"method": "r²SCAN", "program": "our DFT code", "energy_above_hull_meV_per_atom": 30, "magnetic_order": "none"}, "run_times": {"this_property": ["Our DFT code, r²SCAN single point with Bader charges (8 atoms, 432 k-points): 51 s on 4 vCPUs (AMD EPYC)."]}}